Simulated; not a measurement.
{"formula": "Ni3TeO6", "space_group": "P2_1/c", "property": "orbital make-up of the electronic states", "method": {"name": "r²SCAN+U (U = 2.4 eV on Ni), with Löwdin's projections of the states", "program": "our DFT code", "known_error": "In our tests on eleven compounds of Cr to Ni, VASP's U, which acts on other orbitals than our DFT code's, gave the d states 1 to 9 points more of the valence edge, in one made the lowest empty state another band's, and moved the d states' centre up by up to 0.4 eV and the anion's p down by up to 0.6 in the five where those were compared, while another choice of orbitals often changes a share by 10 to 60% of itself."}, "notes": ["Our DFT code projects the states on free atoms' orbitals, made orthogonal by Löwdin's method, and our own script averages over energy, so counts and shares are approximate.", "A shell's centre is the mean energy of the middle 80% of its filled states, over all its element's atoms, and its marks are the means around their 10% and 90% points. Its count includes its share of the bonds, so a formally empty shell has one too.", "What a shell has below the lowest energy that is counted, as in the 2s bands of N, O and F, is left out, so its count can be short.", "Energies are from the valence-band top, and states are counted down to −12 eV, or −17 for Te 5s. A shell may have gaps between its marks, so its centre is a mean and needn't be a level. Weight in a distant band can pull a mark far out, and the centre too.", "The U lowers the filled states of the shell that it acts on and raises the empty ones, so these figures depend on its size.", "The shares of the highest filled and the lowest empty state are means over any states that are degenerate with them. Those within 0.3 eV can differ, since a flatter band nearby can outweigh that state.", "These states are calculated without spin–orbit coupling, which would split Te 5p.", "The remaining notes are on the crystal's structure and ground state.", "In our tests on oxides of divalent Mn or Ni, the gap in r²SCAN with a U was mostly too narrow, by up to 1.8 eV.", "r²SCAN+U can choose the wrong magnetic order, or give one to a crystal that really has none."], "caution": "Some of these results are doubtful; see the notes after them.", "values": {"filled_shells": {"Ni 3d": {"electrons_per_atom": 8.2, "centre_eV": -2.79, "lower_mark_eV": -5.3, "upper_mark_eV": -1.0}, "Te 5s": {"electrons_per_atom": 0.7, "centre_eV": -10.09, "lower_mark_eV": -10.4, "upper_mark_eV": -6.8}, "Te 5p": {"electrons_per_atom": 1.2, "centre_eV": -6.0, "lower_mark_eV": -7.1, "upper_mark_eV": -2.8}, "O 2p": {"electrons_per_atom": 5.1, "centre_eV": -3.2, "lower_mark_eV": -6.5, "upper_mark_eV": -0.8}}, "shares_within_0.3_eV_of_the_valence_band_top_percent": {"O 2p": 71, "Ni 3d": 27, "the rest": 2}, "shares_within_0.3_eV_of_the_conduction_band_bottom_percent": {"O 2p": 25, "Te 5s": 20, "Ni 3d": 4, "the rest": 52}, "shares_of_the_highest_filled_state_percent": {"O 2p": 72, "Ni 3d": 27, "the rest": 2}, "shares_of_the_lowest_empty_state_percent": {"O 2p": 20, "Te 5s": 19, "Ni 3d": 2, "the rest": 59}}, "structure": {"cell": {"a": 5.152, "b": 5.235, "c": 9.172, "beta": 123.27}, "sites": [["Ni", "2a", 0, 0, 0], ["Ni", "4e", 0.2041, 0.0472, 0.7068], ["Te", "2d", 0.5, 0, 0.5], ["O", "4e", 0.1437, 0.1783, 0.4648], ["O", "4e", 0.2203, 0.7082, 0.3969], ["O", "4e", 0.4068, 0.0984, 0.2734]], "relaxed_in": "r²SCAN+U (U = 2.4 eV on Ni)", "starting_structure": "a calculated one from the Open Quantum Materials Database"}, "ground_state": {"method": "r²SCAN+U", "program": "our DFT code", "energy_above_hull_meV_per_atom": 66, "magnetic_order": "antiferromagnetic"}, "notes_on_the_results": {"notes": ["The rest of the states lies in shells that aren't named, such as most elements' outer s, or in no orbital, as between the atoms. At the conduction-band bottom it is so large that the named shells are a poor description. Most metals' empty p shells aren't projected on, so their neighbours' counts and shares take in part of that weight.", "The remaining notes are on the crystal's structure and ground state.", "The crystal lies 66 meV per atom above another structure of this formula, a measured one (COD 2211031) in space group R3."]}, "run_times": {"this_property": ["Our DFT code, r²SCAN+U single point with density of states (40 atoms, 45 k-points, 539-point k-mesh for the density of states, spin-polarised): 2.9 min on 16 vCPUs (AMD EPYC)."]}}